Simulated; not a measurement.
{"formula": "Ti4CoGa3", "space_group": "Pmm2", "property": "orbital make-up of the electronic states", "method": {"name": "r²SCAN, with Löwdin's projections of the states", "program": "our DFT code", "known_error": "In our tests on 61 crystals, our DFT code and VASP agreed within 0.05 eV on a centre and 1 point on a share nine times in ten, but another choice of orbitals often changes a share by 10 to 60% of itself, and typically moves a centre by 0.1 eV, or by 0.3 for an early metal's d and 0.7 for a metal's p."}, "notes": ["Our DFT code projects the states on free atoms' orbitals, made orthogonal by Löwdin's method, and our own script averages over energy, so counts and shares are approximate.", "A shell's centre is the mean energy of the middle 80% of its filled states, over all its element's atoms, and its marks are the means around their 10% and 90% points. Its count includes its share of the bonds, so a formally empty shell has one too.", "Energies are from the Fermi level, and states are counted down to −12 eV, or −17 for Ti 3d, Ga 4s and Ga 4p. A shell may have gaps between its marks, so its centre is a mean and needn't be a level. Weight in a distant band can pull a mark far out, and the centre too.", "Densities of states are of both spins, and are converged to about 5%, except beside narrow peaks and in dips. Those at the Fermi level are averaged over about 0.1 eV, so beside a steep edge they take in its tail.", "The rest of the states lies in shells that aren't named, such as most elements' outer s, or in no orbital, as between the atoms. Most metals' empty p shells aren't projected on, so their neighbours' counts and shares take in part of that weight.", "The remaining notes are on the crystal's structure and ground state.", "r²SCAN puts the magnetic metals Cr, Fe and Co too low in energy beside many of their compounds, so one that has been made can seem unstable, most of all where that element is among its competing phases.", "r²SCAN can give a metal moments that are too large, or that the real one lacks, and can choose the wrong order."], "caution": "The crystal's structure or ground state is in some doubt; see the notes after the results.", "structure": {"cell": {"a": 3.088, "b": 4.012, "c": 9.909}, "sites": [["Ti", "1a", 0, 0, 0], ["Ti", "1b", 0, 0.5, 0.3409], ["Ti", "1c", 0.5, 0, 0.5278], ["Ti", "1d", 0.5, 0.5, 0.8227], ["Co", "1a", 0, 0, 0.7654], ["Ga", "1b", 0, 0.5, 0.605], ["Ga", "1c", 0.5, 0, 0.2548], ["Ga", "1d", 0.5, 0.5, 0.0959]], "relaxed_in": "r²SCAN", "starting_structure": "a calculated one from the Alexandria database"}, "values": {"filled_shells": {"Ti 3d": {"electrons_per_atom": 2.9, "centre_eV": -1.58, "lower_mark_eV": -4.2, "upper_mark_eV": -0.3}, "Co 3d": {"electrons_per_atom": 7.8, "centre_eV": -2.34, "lower_mark_eV": -3.4, "upper_mark_eV": -1.1}, "Ga 4s": {"electrons_per_atom": 1.1, "centre_eV": -6.94, "lower_mark_eV": -9.4, "upper_mark_eV": -3.2}, "Ga 4p": {"electrons_per_atom": 2.5, "centre_eV": -3.02, "lower_mark_eV": -7.0, "upper_mark_eV": -0.9}}, "states_at_the_fermi_level_per_eV_per_atom": 0.67, "mean_states_per_eV_per_atom_in_ranges_from_the_fermi_level": {"−1.5 to 0 eV": 0.82, "−0.3 to 0 eV": 0.65, "0 to 0.3 eV": 0.69, "0 to 1.5 eV": 0.87}, "shares_at_the_fermi_level_percent": {"Ti 3d": 77, "Ga 4p": 9, "Co 3d": 7, "Ga 4s": 1, "the rest": 6}, "states_at_the_fermi_level_per_eV_per_atom_of_its_element": {"Ti 3d": 1.03, "Co 3d": 0.38, "Ga 4s": 0.014, "Ga 4p": 0.16}}, "ground_state": {"method": "r²SCAN", "program": "our DFT code", "energy_above_hull_meV_per_atom": 91, "magnetic_order": "antiferromagnetic", "kind_of_order_is_decided_in_this_method": false}, "notes_on_the_results": {"notes": ["Within 1.5 eV of the Fermi level the density of states, per eV and atom and averaged over about 0.1 eV, is highest (1.38) at the upper end of that range. Within 1.5 eV of the Fermi level it is lowest (0.63) at −0.15 eV.", "The remaining notes are on the crystal's structure and ground state.", "The magnetic order is undecided, since the lowest states are too close to rank with confidence."]}, "run_times": {"this_property": ["Our DFT code, r²SCAN single point with density of states (16 atoms, 324 k-points, 1,344-point k-mesh for the density of states, spin-polarised): 9.1 min on 16 vCPUs (Intel Xeon)."]}}